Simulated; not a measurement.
{"series": "an adatom's exchange into the top layer, as the strain changes (dopant: As; crystal: Si; face: (001)-2×1; cover: none)", "what_changes": "the strain", "about": "These values are gathered from the members' own records, and the series may have further members that aren't given here. A pair of members is compared in the methods that have both. The methods disagree on it if two put it in opposite orders, each by more than any stated margin, and it's otherwise too close to tell if one is within that margin. Signs are counted likewise. A percentage is null where the mean size is within the margin. Agreement between methods doesn't show that they're right.", "quantities": [{"quantity": "the barrier from the lowest earlier minimum on the surface to the saddle, in eV", "methods_and_checks": ["Plane-wave PAW DFT on slabs in the DFT code, with no zero-point terms. A learned potential proposed the structures, r²SCAN+rVV10 converged them, and any other method is a single point on those. This sort of step hasn't been checked against measurements. Where 17 of our saddles' energies from the gas were set against experiments, mostly for small molecules on silicon and metals, r²SCAN+rVV10 was off by 0.38 eV on average (70% of their mean size), and too low in 16. On the same structures the error was 0.30 eV (55%) in rev-vdW-DF2, 0.28 eV (51%) in RPBE. RPBE has no dispersion term, so can put a state that dispersion binds, as it does a large adsorbed molecule, far too high. The methods' agreement is therefore also counted without it."], "members": [{"member": "strained by −3.0% in its plane", "note": "Its own record lists a doubt. In one of its states a bare dimer is flat, and the methods disagree on what that costs. ", "r²SCAN+rVV10": 1.13, "HSE06-D3(BJ)": 1.12, "rev-vdW-DF2": 0.94, "RPBE": 1.01}, {"member": "strained by −1.5% in its plane", "note": "Its own record lists a doubt. ", "r²SCAN+rVV10": 1.1, "HSE06-D3(BJ)": 1.02, "rev-vdW-DF2": 0.88, "RPBE": 0.96}, {"member": "none", "note": "No path was found."}, {"member": "strained by +1.5% in its plane", "note": "Its own record lists a doubt. In one of its states a bare dimer is flat, and the methods disagree on what that costs. The program warned of one of its states in rev-vdW-DF2.", "r²SCAN+rVV10": 1.15, "HSE06-D3(BJ)": 1.17, "rev-vdW-DF2": 1.25, "RPBE": 1.3}, {"member": "strained by +3.0% in its plane", "note": "Its own record lists a doubt. In one of its states a bare dimer is flat, and the methods disagree on what that costs. The program warned of one of its states in rev-vdW-DF2 and RPBE.", "r²SCAN+rVV10": 1.16, "HSE06-D3(BJ)": 1.12, "rev-vdW-DF2": 1.11, "RPBE": 1.18}], "agreement": {"margin": 0.03, "all methods but RPBE": {"on_each_member's_sign": {"agree": 4, "disagree": 0}, "on_each_pair's_order": {"agree": 2, "disagree": 0, "too_close_to_tell": 4}}, "all methods": {"on_each_member's_sign": {"agree": 4, "disagree": 0}, "on_each_pair's_order": {"agree": 2, "disagree": 0, "too_close_to_tell": 4}}, "HSE06-D3(BJ) against r²SCAN+rVV10": {"on_each_member's_sign": {"agree": 4, "disagree": 0}, "on_each_pair's_order": {"agree": 2, "disagree": 0, "too_close_to_tell": 4}, "mean_difference": -0.0275, "mean_absolute_difference_as_percent_of_the_mean_size": 3.3, "mean_absolute_difference_in_changes_between_members_as_percent_of_their_mean_size": 165.0}, "rev-vdW-DF2 against r²SCAN+rVV10": {"on_each_member's_sign": {"agree": 4, "disagree": 0}, "on_each_pair's_order": {"agree": 2, "disagree": 0, "too_close_to_tell": 4}, "mean_difference": -0.09, "mean_absolute_difference_as_percent_of_the_mean_size": 12.3, "mean_absolute_difference_in_changes_between_members_as_percent_of_their_mean_size": 550.0}, "RPBE against r²SCAN+rVV10": {"on_each_member's_sign": {"agree": 4, "disagree": 0}, "on_each_pair's_order": {"agree": 2, "disagree": 0, "too_close_to_tell": 4}, "mean_difference": -0.0225, "mean_absolute_difference_as_percent_of_the_mean_size": 9.5, "mean_absolute_difference_in_changes_between_members_as_percent_of_their_mean_size": 505.0}}}, {"quantity": "the largest rise on the whole way from the reactants to the products, any desorption included, in eV", "methods_and_checks": ["Plane-wave PAW DFT on slabs in the DFT code, with no zero-point terms. A learned potential proposed the structures, r²SCAN+rVV10 converged them, and any other method is a single point on those. This sort of step hasn't been checked against measurements. Where 17 of our saddles' energies from the gas were set against experiments, mostly for small molecules on silicon and metals, r²SCAN+rVV10 was off by 0.38 eV on average (70% of their mean size), and too low in 16. On the same structures the error was 0.30 eV (55%) in rev-vdW-DF2, 0.28 eV (51%) in RPBE. RPBE has no dispersion term, so can put a state that dispersion binds, as it does a large adsorbed molecule, far too high. The methods' agreement is therefore also counted without it."], "members": [{"member": "strained by −3.0% in its plane", "note": "Its own record lists a doubt. In one of its states a bare dimer is flat, and the methods disagree on what that costs. ", "r²SCAN+rVV10": 1.13, "HSE06-D3(BJ)": 1.12, "rev-vdW-DF2": 0.94, "RPBE": 1.01}, {"member": "strained by −1.5% in its plane", "note": "Its own record lists a doubt. ", "r²SCAN+rVV10": 1.1, "HSE06-D3(BJ)": 1.02, "rev-vdW-DF2": 0.88, "RPBE": 0.96}, {"member": "none", "note": "No path was found."}, {"member": "strained by +1.5% in its plane", "note": "Its own record lists a doubt. In one of its states a bare dimer is flat, and the methods disagree on what that costs. The program warned of one of its states in rev-vdW-DF2.", "r²SCAN+rVV10": 1.15, "HSE06-D3(BJ)": 1.17, "rev-vdW-DF2": 1.25, "RPBE": 1.3}, {"member": "strained by +3.0% in its plane", "note": "Its own record lists a doubt. In one of its states a bare dimer is flat, and the methods disagree on what that costs. The program warned of one of its states in rev-vdW-DF2 and RPBE.", "r²SCAN+rVV10": 1.16, "HSE06-D3(BJ)": 1.12, "rev-vdW-DF2": 1.11, "RPBE": 1.18}], "agreement": {"margin": 0.03, "all methods but RPBE": {"on_each_member's_sign": {"agree": 4, "disagree": 0}, "on_each_pair's_order": {"agree": 2, "disagree": 0, "too_close_to_tell": 4}}, "all methods": {"on_each_member's_sign": {"agree": 4, "disagree": 0}, "on_each_pair's_order": {"agree": 2, "disagree": 0, "too_close_to_tell": 4}}, "HSE06-D3(BJ) against r²SCAN+rVV10": {"on_each_member's_sign": {"agree": 4, "disagree": 0}, "on_each_pair's_order": {"agree": 2, "disagree": 0, "too_close_to_tell": 4}, "mean_difference": -0.0275, "mean_absolute_difference_as_percent_of_the_mean_size": 3.3, "mean_absolute_difference_in_changes_between_members_as_percent_of_their_mean_size": 165.0}, "rev-vdW-DF2 against r²SCAN+rVV10": {"on_each_member's_sign": {"agree": 4, "disagree": 0}, "on_each_pair's_order": {"agree": 2, "disagree": 0, "too_close_to_tell": 4}, "mean_difference": -0.09, "mean_absolute_difference_as_percent_of_the_mean_size": 12.3, "mean_absolute_difference_in_changes_between_members_as_percent_of_their_mean_size": 550.0}, "RPBE against r²SCAN+rVV10": {"on_each_member's_sign": {"agree": 4, "disagree": 0}, "on_each_pair's_order": {"agree": 2, "disagree": 0, "too_close_to_tell": 4}, "mean_difference": -0.0225, "mean_absolute_difference_as_percent_of_the_mean_size": 9.5, "mean_absolute_difference_in_changes_between_members_as_percent_of_their_mean_size": 505.0}}}, {"quantity": "the reaction energy, in eV", "methods_and_checks": ["Plane-wave PAW DFT on slabs in the DFT code, with no zero-point terms. A learned potential proposed the structures, r²SCAN+rVV10 converged them, and any other method is a single point on those. This sort of step hasn't been checked against measurements. Where 17 of our saddles' energies from the gas were set against experiments, mostly for small molecules on silicon and metals, r²SCAN+rVV10 was off by 0.38 eV on average (70% of their mean size), and too low in 16. On the same structures the error was 0.30 eV (55%) in rev-vdW-DF2, 0.28 eV (51%) in RPBE. RPBE has no dispersion term, so can put a state that dispersion binds, as it does a large adsorbed molecule, far too high. The methods' agreement is therefore also counted without it."], "members": [{"member": "strained by −3.0% in its plane", "note": "Its own record lists a doubt. In one of its states a bare dimer is flat, and the methods disagree on what that costs. ", "r²SCAN+rVV10": -0.47, "HSE06-D3(BJ)": -0.45, "rev-vdW-DF2": -0.42, "RPBE": -0.39}, {"member": "strained by −1.5% in its plane", "note": "Its own record lists a doubt. ", "r²SCAN+rVV10": -0.41, "HSE06-D3(BJ)": -0.39, "rev-vdW-DF2": -0.36, "RPBE": -0.34}, {"member": "none", "note": "Its own record says why its value may be off, so it's left out here."}, {"member": "strained by +1.5% in its plane", "note": "Its own record lists a doubt. In one of its states a bare dimer is flat, and the methods disagree on what that costs. ", "r²SCAN+rVV10": -0.35, "HSE06-D3(BJ)": -0.32, "rev-vdW-DF2": -0.3, "RPBE": -0.28}, {"member": "strained by +3.0% in its plane", "note": "Its own record lists a doubt. In one of its states a bare dimer is flat, and the methods disagree on what that costs. The program warned of one of its states in rev-vdW-DF2 and RPBE.", "r²SCAN+rVV10": -0.33, "HSE06-D3(BJ)": -0.29, "rev-vdW-DF2": -0.22, "RPBE": -0.18}], "agreement": {"margin": 0.03, "all methods but RPBE": {"on_each_member's_sign": {"agree": 4, "disagree": 0}, "on_each_pair's_order": {"agree": 5, "disagree": 0, "too_close_to_tell": 1}}, "all methods": {"on_each_member's_sign": {"agree": 4, "disagree": 0}, "on_each_pair's_order": {"agree": 5, "disagree": 0, "too_close_to_tell": 1}}, "HSE06-D3(BJ) against r²SCAN+rVV10": {"on_each_member's_sign": {"agree": 4, "disagree": 0}, "on_each_pair's_order": {"agree": 5, "disagree": 0, "too_close_to_tell": 1}, "mean_difference": 0.0275, "mean_absolute_difference_as_percent_of_the_mean_size": 7.1, "mean_absolute_difference_in_changes_between_members_as_percent_of_their_mean_size": 14.6}, "rev-vdW-DF2 against r²SCAN+rVV10": {"on_each_member's_sign": {"agree": 4, "disagree": 0}, "on_each_pair's_order": {"agree": 5, "disagree": 0, "too_close_to_tell": 1}, "mean_difference": 0.065, "mean_absolute_difference_as_percent_of_the_mean_size": 16.7, "mean_absolute_difference_in_changes_between_members_as_percent_of_their_mean_size": 37.5}, "RPBE against r²SCAN+rVV10": {"on_each_member's_sign": {"agree": 4, "disagree": 0}, "on_each_pair's_order": {"agree": 5, "disagree": 0, "too_close_to_tell": 1}, "mean_difference": 0.0925, "mean_absolute_difference_as_percent_of_the_mean_size": 23.7, "mean_absolute_difference_in_changes_between_members_as_percent_of_their_mean_size": 52.1}}}]}